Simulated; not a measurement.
{"fragment": "CH3NH", "formula": "CH4N", "face": "NiSi₂(111)", "about": "Part of a network of reactions for the thermal atomic layer deposition of NiSi2 on itself. The slab was cut from the crystal at rev-vdW-DF2's lattice (a = 5.437 Å), and is 10.9 Å thick, with its lowest 50% of atoms held and Si outermost. In rev-vdW-DF2 it had the lowest surface energy of 18 endings of 9 low-index faces that aren't polar, each in its smallest cell, at chemical potentials midway between those of the film's equilibria with its two neighbouring solids. In rev-vdW-DF2's tests of this slab with Cl, CO and an adatom, a finer k-mesh than the energies' moved an energy of adsorption by up to 0.02 eV (2.5%), a wider cell (where the site was the same) by 0.009 eV (1.1%), and more held layers by 0.01 eV (1.2%), where the percentages are of those energies' mean size.", "method": "Plane-wave PAW DFT. rev-vdW-DF2 made the structures and vibrations, from starts that learned potentials proposed, and r²SCAN+rVV10, optB88-vdW and RPBE are single points on those structures. optB88-vdW is close kin to rev-vdW-DF2, so their agreement shows little, and RPBE has no dispersion, so it binds large fragments too weakly. A star marks what is adsorbed. Each fragment is alone in its cell on a clean face, where a film that grows is crowded and rough. Energies are electronic, with no zero-point energy unless they say so. The slab is Ni36Si72, with its lowest 54 atoms held, in a cell of 1.15 nm² by 27.5 Å, with a dipole correction. Its k-mesh is 2×2 shifted for structures and 3×3 shifted for energies, which are extrapolated from a Gaussian smearing of 0.2 eV. Each energy had a search for lower electronic states. rev-vdW-DF2's also tested for a magnet, and the other methods have spin only where it found one. Free molecules and solids were relaxed in rev-vdW-DF2 too, in cells and meshes of their own, and each method has one cutoff for them and the slab. Atoms count as bonded within 1.22 times the sum of their covalent radii plus 0.1 Å, and hollows of different stacking aren't told apart. Wavenumbers are with the slab held still, so by the reduced mass the stretch of a bond to one of its atoms is too low, by up to about half where that atom is much the lighter.", "search": "The learned potential PET-MAD relaxed 40 starts, which were made by docking it at random sites. It then tried 16 changes to the lowest. Another learned potential relaxed 96 more starts. DFT relaxed 3 of the proposed structures.", "known_errors": ["Against 9 binding energies of H, O and small molecules on Ru, Rh and Ir, derived from measurements, the mean absolute error was 0.33 eV (29% of the mean size) in rev-vdW-DF2, 0.49 (43%) in r²SCAN+rVV10, 0.33 (29%) in optB88-vdW and 0.29 (25%) in RPBE. In rev-vdW-DF2, all of them were too strong. RPBE's error is mostly that of NH₃ and two alkanes, which it binds too weakly or not at all. In rev-vdW-DF2, 7 differences between them of over 0.2 eV (0.61 on average) were 25% off, and 100% had the right sign. So rev-vdW-DF2 missed our pass mark (0.2 eV and 25%, with differences under 50% off and 85% right in sign). Trends between faces are barely tested. No measured case had a halogen, a precursor or a large ligand, or was on Mo or a compound.", "A random 75 early fragments were searched again, about three times as hard and from another seed. In rev-vdW-DF2 that found a state over 0.1 eV lower (3% of a mean formation energy) in 6 of them, by at most 0.8 eV. The larger ones among them had had about 50 to 65 starts on PET-MAD, where later ones have 112."], "first_starts_that_became_something_else_on_PET-MAD": {"CH2NH* + H*": 1}, "formation_energy_eV": {"reaction": "CH4(g) + NH3(g) → CH3NH* + 1.5 H2(g)", "rev-vdW-DF2": 0.06, "r²SCAN+rVV10": 0.05, "optB88-vdW": -0.02, "RPBE": 0.69, "range": "0.71 eV, 346% of their mean size (0.08 eV without RPBE)", "signs": "too near zero to tell"}, "in_rev-vdW-DF2": {"bonded": "N to 1 Si", "bonds_to_the_slab_Å": {"N5–Si(s)": [1.72]}, "own_bonds_Å": {"C1–H2": 1.1, "C1–H3": 1.11, "C1–H4": 1.1, "C1–N5": 1.46, "N5–H6": 1.02}, "bader_charge_e": -0.71, "bader_charges_e": {"C1": 0.35, "H2": 0.01, "H3": 0.0, "H4": 0.01, "N5": -1.46, "H6": 0.37}, "work_function_eV": {"clean": 4.74, "with_it": 4.37}, "largest_move_of_a_slab_atom_Å": 0.06, "structure_Å": "C1 0.00 0.00 2.64; H2 -0.39 -0.25 3.64; H3 1.02 0.40 2.76; H4 -0.63 0.80 2.22; N5 -0.05 -1.17 1.78; H6 0.18 -2.05 2.23; Si(s) -0.04 -1.15 0.05"}, "run_times": ["a search for a fragment's poses with the learned potential PET-MAD (114 atoms): 239 s on 16 vCPUs (AMD EPYC).", "relaxations with a learned potential, and not DFT (114 atoms): 15 s on one shared H100.", "rev-vdW-DF2 relaxation of a slab, 4 runs (108 to 114 atoms): 33 to 226 s each on 16 vCPUs (AMD EPYC, Intel Xeon).", "rev-vdW-DF2 single point on a slab, with a search for lower electronic states, 3 runs (108 to 114 atoms): 26 to 305 s each on 16 vCPUs (AMD EPYC).", "r²SCAN+rVV10 single point on a slab, with a search for lower electronic states, 2 runs (108 to 114 atoms): 128 to 177 s each on 16 vCPUs (AMD EPYC).", "optB88-vdW single point on a slab, with a search for lower electronic states, 2 runs (108 to 114 atoms): 47 to 49 s each on 16 vCPUs (AMD EPYC).", "RPBE single point on a slab, with a search for lower electronic states, 2 runs (108 to 114 atoms): 45 to 77 s each on 16 vCPUs (AMD EPYC).", "rev-vdW-DF2 force constants of an adsorbate by finite differences in the DFT code (114 atoms): 516 s on 16 vCPUs (AMD EPYC)."]}